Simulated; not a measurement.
{"formula": "MgIn14Bi", "space_group": "Amm2", "property": "electric field gradients and quadrupole couplings", "method": {"name": "r²SCAN", "program": "dft", "known_error": "In our tests on 74 crystals, 83 quadrupole couplings of various elements lay typically 10% from the measured ones, and within 25% four times in five, though small ones can be far off."}, "notes": ["The gradients are for atoms at rest. Vzz is the tensor's principal value of largest size. A coupling is the size of eQVzz/h, for the isotope's tabulated quadrupole moment Q (Stone, IAEA, INDC(NDS)-0833, 2021, and for Bi arXiv:2503.19488). A site's number counts its element's sites in the structure's order. The gradients are calculated with harder PAW data than usual, which can change the gradients at elements other than Bi by about a tenth.", "Spin–orbit coupling is left out, which can move the gradients at and beside In and Bi. In our tests it moved some heavy elements' by next to nothing, and Bi's in Bi₂Se₃ by over half."], "caution": "Some of these results are doubtful; see the notes after them.", "structure": {"cell": {"a": 10.904, "b": 6.392, "c": 12.156}, "sites": [["Mg", "2a", 0, 0, 0], ["In", "2b", 0.5, 0, 0.1721], ["In", "2b", 0.5, 0, 0.7018], ["In", "4c", 0.2415, 0, 0.8451], ["In", "4c", 0.267, 0, 0.3328], ["In", "4d", 0, 0.2557, 0.2337], ["In", "4e", 0.5, 0.2516, 0.9419], ["In", "8f", 0.2461, 0.2528, 0.09], ["Bi", "2a", 0, 0, 0.4593]], "relaxed_in": "r²SCAN", "starting_structure": "a calculated one from the Alexandria database"}, "values": {"sites": {"Mg": {"Vzz_1e21_V_per_m2": 0.28, "asymmetry": 0.68, "isotope": "25Mg", "quadrupole_coupling_size_MHz": 1.34, "highest_NQR_line_MHz": 0.375}, "In1": {"Vzz_1e21_V_per_m2": 2.14, "asymmetry": 0.63, "isotope": "115In", "quadrupole_coupling_size_MHz": 39.9, "highest_NQR_line_MHz": 6.43}, "In2": {"Vzz_1e21_V_per_m2": -2.58, "asymmetry": 0.19, "isotope": "115In", "quadrupole_coupling_size_MHz": 48.2, "highest_NQR_line_MHz": 8.0}, "In3": {"Vzz_1e21_V_per_m2": 4.18, "asymmetry": 0.37, "isotope": "115In", "quadrupole_coupling_size_MHz": 78.1, "highest_NQR_line_MHz": 12.9}, "In4": {"Vzz_1e21_V_per_m2": 3.23, "asymmetry": 0.74, "isotope": "115In", "quadrupole_coupling_size_MHz": 60.3, "highest_NQR_line_MHz": 9.6}, "In5": {"Vzz_1e21_V_per_m2": -3.07, "asymmetry": 0.48, "isotope": "115In", "quadrupole_coupling_size_MHz": 57.3, "highest_NQR_line_MHz": 9.38}, "In6": {"Vzz_1e21_V_per_m2": -3.22, "asymmetry": 1.0, "isotope": "115In", "quadrupole_coupling_size_MHz": 60.1, "highest_NQR_line_MHz": 9.16}, "In7": {"Vzz_1e21_V_per_m2": 4.21, "asymmetry": 0.58, "isotope": "115In", "quadrupole_coupling_size_MHz": 78.6, "highest_NQR_line_MHz": 12.7}, "Bi": {"Vzz_1e21_V_per_m2": -27.7, "asymmetry": 0.0, "Vzz_axis": "along b (towards a neighbouring Mg)", "isotope": "209Bi", "quadrupole_coupling_size_MHz": 283, "highest_NQR_line_MHz": 47.2}}}, "ground_state": {"method": "r²SCAN", "program": "dft", "energy_above_hull_meV_per_atom": 37, "magnetic_order": "none"}, "notes_on_the_results": {"notes": ["At Bi, a coarser mesh of k-points changes the gradient by 6%.", "By Löwdin's projections, Bi's p orbital along the axis of Vzz holds 1.26 electrons, and the two across it 1.00 each on average. These counts move charge from anions to cations, so they compare only between sites with like neighbours, and to about 0.03 electron. In our tests such counts followed large changes of a gradient, but not always those of about 10%.", "At Mg, In1, In2, In3, In4, In5, In6 and In7, a coarser mesh of k-points may change the gradient by up to a quarter, or by 0.04 × 10²¹ V/m² where it is small.", "Where the asymmetry is near 1, Vzz's sign and axis say little.", "The remaining notes are on the crystal's structure and ground state.", "The crystal's relaxation moved far from the starting structure."]}, "run_times": {"this_property": ["r²SCAN single point with electric field gradients, 2 runs (16 atoms, 800 eV cutoff): 78 s (240 k-points) and 2.4 min (500 k-points) on 16 vCPUs (AMD EPYC).", "r²SCAN single point (16 atoms, 540 k-points): 54 s on 16 vCPUs (AMD EPYC).", "Together these used 74 vCPU-minutes."]}}